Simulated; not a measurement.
{"formula": "La2Rh3Sb2", "space_group": "I2_13", "property": "Bader charges", "method": {"name": "r²SCAN, with Bader's analysis of the density", "program": "our DFT code", "known_error": "In our tests on over 100 crystals, our DFT code's and VASP's mean charges of an element differed by 0.01 e in the median, and by about 0.3 e at most, in perchlorates, where our DFT code's match a calculation with all the electrons."}, "notes": ["A Bader charge is not an oxidation state: in a salt it's usually smaller, and in an alloy it also counts how the atoms share the space.", "Our own script averages the atoms' charges, and gives any maximum of the density on a bond between two like atoms of a non-metal or metalloid to those atoms.", "Electrons between the atoms, as in an electride, count as an atom's unless the density has a maximum there.", "The values leave out spin–orbit coupling."], "structure": {"cell": {"a": 8.726}, "sites": [["La", "8a", 0.0046, 0.0046, 0.0046], ["Rh", "12b", 0.2226, 0, 0.25], ["Sb", "8a", 0.2882, 0.2882, 0.2882]], "relaxed_in": "r²SCAN", "starting_structure": "a calculated one from the Alexandria database"}, "values": {"mean_charges_e": {"La": 1.54, "Rh": -0.8, "Sb": -0.35}, "mean_basin_volumes_Å3": {"La": 22.1, "Rh": 20.9, "Sb": 29.6}}, "ground_state": {"method": "r²SCAN", "program": "our DFT code", "energy_above_hull_meV_per_atom": 24, "magnetic_order": "none"}, "run_times": {"this_property": ["Our DFT code, r²SCAN single point with Bader charges (14 atoms, 256 k-points): 58 s on 4 vCPUs (AMD EPYC)."]}}